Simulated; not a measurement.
{"formula": "InCr3VTe8", "space_group": "R3m", "property": "surface energy and work function", "of": {"face": "(0 0 0 1)", "terminations": ["half a plane of In, with 4 Te at 0.81 Å beneath it as cut", "half a plane of In, with V at 1.21 Å beneath it as cut"]}, "method": {"name": "r²SCAN+rVV10 on a slab", "program": "dft"}, "notes": ["The cut leaves half of one plane on each side, and a face that ends in a whole plane can have very different values.", "The cut breaks 5.3 V–Te (2.85 Å) and 3.6 In–Te (2.75 Å) bonds per nm², for the two new faces together.", "The slab's two sides differ, so its energy and stress are their means, and any pair of numbers is in the order of the terminations.", "The slab is bare and stoichiometric. A learned potential (PET-OMat) chose its cut and starting positions, from which r²SCAN+rVV10 relaxed it, with its middle held.", "The values leave out spin–orbit coupling.", "The remaining notes are on the crystal's structure and ground state.", "r²SCAN+rVV10 can give a metal moments that are too large, or that the real one lacks, and can choose the wrong order."], "caution": "Some of these results are doubtful; see the notes after them.", "values": {"mean_surface_energy_J_per_m2": null, "work_function_eV": null}, "structure": {"cell": {"a": 8.056, "c": 19.456}, "sites": [["In", "3a", 0, 0, 0], ["Cr", "9b", 0.1568, 0.8432, 0.4574], ["V", "3a", 0, 0, 0.6044], ["Te", "3a", 0, 0, 0.3756], ["Te", "3a", 0, 0, 0.8585], ["Te", "9b", 0.1447, 0.8553, 0.7078], ["Te", "9b", 0.1675, 0.8325, 0.2014]], "relaxed_in": "r²SCAN+rVV10", "starting_structure": "a calculated one, made by putting other elements into a structure from the Materials Project or the Crystallography Open Database and relaxing it with the learned potential PET-OMat", "slab": {"atoms": 52, "thickness_A": 13.0, "surface_cell": {"a": 8.06, "b": 13.95, "gamma": 90.0}}}, "ground_state": {"method": "r²SCAN+rVV10", "program": "dft", "energy_above_hull_meV_per_atom": 33, "magnetic_order": "ferromagnetic"}, "notes_on_the_results": {"notes": ["Those differ slightly, which adds to the error of any difference between the runs, and can by itself fail a check.", "The slab, or the cell that it's set against, may not have kept the crystal's state of spins and orbitals. So its figures are unreliable, and none is given as a value.", "The remaining notes are on the crystal's structure and ground state.", "The V ions lie on a symmetry axis and, by a rough count from the net moment, may have their d level partly filled, and no run started from a Jahn–Teller distortion that alternates from ion to ion. So r²SCAN+rVV10 could have missed a gap that needs such a distortion, or an order of the orbitals or charges."], "on_the_method": {"known_error": "None applies, since it gives no value."}}, "run_times": {"this_property": ["The learned potential PET-OMat, first guess at the structure, which DFT may not use (13 atoms): 12 s on 4 vCPUs (AMD EPYC).", "The learned potential PET-OMat, screening and relaxations of candidate slabs, 3 runs (at most 96 atoms): from 74 s (1 face) to 2.5 min (13 faces) on 16 vCPUs, summing to 5.4 min.", "r²SCAN+rVV10 relaxation in a fixed cell, 4 runs (spin-polarised, cell with vacuum): from 86 s (26 atoms, 25 k-points, 8 steps) to 11 min (52 atoms, 15 k-points, 15 steps) on 16 vCPUs, summing to 17 min.", "r²SCAN+rVV10 single point, 7 runs (spin-polarised): from 48 s (13 atoms, 490 k-points) to 14 min (52 atoms, 28 k-points, cell with vacuum) on 16 vCPUs, summing to 27 min.", "r²SCAN+rVV10 single point (26 atoms, 49 k-points, spin-polarised, cell with vacuum): 3.1 min on 16 vCPUs (AMD EPYC).", "Together these used 14 vCPU-hours.", "These runs were for 4 cuts of its faces together."]}}